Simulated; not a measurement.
{"formula": "Rb3Cu5O4", "space_group": "P2_1/c", "property": "refractive index and optical absorption", "method": {"name": "r²SCAN by independent particles, moved to HSE06's gap, without excitons, local fields, phonons or spin–orbit coupling", "program": "dft", "known_error": "In our tests on 54 crystals with direct gaps over 1.2 eV, it missed the refractive index measured below the gap by 3% on average, while Abbe numbers were about a quarter too high, and absorption near the edge was often only half the measured."}, "notes": ["The onsets share the error of HSE06's gap. In our tests on 80 compounds of Cu or Ag, HSE06 missed the measured gap by 0.35 eV on average, and was usually too narrow.", "The remaining notes are on the crystal's structure and ground state.", "r²SCAN puts Cu's and Ag's filled d levels too high, so such a compound's gap is typically 0.8 to 1.5 eV too narrow, and can close."], "values": {"refractive_index_at_long_wavelengths": 1.93, "electronic_permittivity": 3.72, "refractive_index_at_589_nm": 2.03, "refractive_index_at_589_nm_by_polarisation": {"perpendicular to the ab plane": 2.0, "along b": 2.03, "along a": 2.04}, "birefringence_at_long_wavelengths": 0.029, "birefringence_at_589_nm": 0.038, "abbe_number": 12, "onset_of_direct_absorption_at_1_per_μm_eV": 3.21, "onset_above_band_gap_eV": 0.21, "onset_of_direct_absorption_at_10_per_μm_eV": 3.65, "direct_absorption_at_589_nm_per_μm": 0, "efficiency_of_an_ideal_solar_cell_0.5_μm_thick_by_direct_absorption_percent": 2.6}, "structure": {"cell": {"a": 9.871, "b": 7.352, "c": 14.33, "beta": 106.63}, "sites": [["Rb", "4e", 0.1016, 0.1654, 0.0923], ["Rb", "4e", 0.2714, 0.7154, 0.0821], ["Rb", "4e", 0.3245, 0.0856, 0.8936], ["Cu", "4e", 0.0631, 0.6725, 0.7425], ["Cu", "4e", 0.0655, 0.0807, 0.3779], ["Cu", "4e", 0.2992, 0.5577, 0.8647], ["Cu", "4e", 0.4318, 0.0503, 0.234], ["Cu", "4e", 0.461, 0.198, 0.6208], ["O", "4e", 0.0048, 0.1912, 0.8882], ["O", "4e", 0.1326, 0.6528, 0.8758], ["O", "4e", 0.3934, 0.0719, 0.1029], ["O", "4e", 0.4707, 0.0363, 0.3661]], "relaxed_in": "r²SCAN", "starting_structure": "a calculated one from the Materials Project"}, "ground_state": {"method": "r²SCAN", "program": "dft", "energy_above_hull_meV_per_atom": 0, "magnetic_order": "none"}, "notes_on_the_results": {"notes": ["Every transition is moved up by 1.16 eV, which makes the least direct gap 3.01 eV, as in HSE06. That is also its band gap, to within 0.02 eV.", "The transition across r²SCAN's least direct gap, at Γ, is forbidden or nearly so: its Kane energy 2|p|²/m is under 0.01 eV. The first transition at that point whose mean Kane energy is 1 eV or more lies 1.33 eV higher.", "Some polarisation reaches 1 per μm at 3.19 eV, and at 3.44 eV all of them do, a spread of 0.24 eV. The first polarisation lies along b and the last nearly perpendicular to the ab plane, 90° apart.", "Up to 10 eV, the mean ε₂, smoothed by 0.1 eV, has peaks of 5.0 at 4.8 eV and 2.3 at 8.7 eV.", "Sunlight (AM1.5G) offers 1.9 mA/cm² above the band gap of 3.00 eV, of which a film 500 nm thick on a mirror, with no reflection at its front, absorbs 1.1. With only the radiative loss of a perfect absorber with that gap, a film's efficiency would be 2.6%."]}, "run_times": {"this_property": ["HSE06 single point with band energies (48 atoms, 8 k-points, bands at 5 k-points): 97 s on 32 vCPUs (AMD EPYC).", "r²SCAN single point with independent-particle optics (48 atoms, 18 k-points, 481 bands, k·p interpolation between the k-points): 4.5 min on 16 vCPUs (Intel Xeon).", "r²SCAN single point with independent-particle optics (48 atoms, 18 k-points, 1 k-point for the optics, 77 empty bands): 78 s on 16 vCPUs (Intel Xeon).", "Together these used 2.4 vCPU-hours."]}}